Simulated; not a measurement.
{"material": "amorphous Si₀.₈Mg₀.₂O₁.₈ on 4H-SiC", "family": "amorphous insulators on GaN and silicon carbide", "design": {"channel": "4H-SiC", "host": "Si", "guest": "Mg", "share": 0.2, "nitrogen": 0}, "what": "one periodic stack of amorphous Si₀.₈Mg₀.₂O₁.₈ and 4H-SiC(0001), with two interfaces", "formula": "Mg8C120H24O84Si152", "method": "Quenched from the melt with the learned potential PET-MAD, and partly relaxed in r²SCAN with the channel's inner planes held. The barriers use this stack's line-up, HSE06 edges for the channel, and dielectric-dependent PBE0 edges for the vibrating glass. The channel is two mirrored halves, whose backs are capped with hydrogen and face each other across a gap.", "check_against_measurements": {"summary": "Barriers for holes were compared with 18 photoemission values from three groups, mostly of simple oxides on GaN. A change of insulator within one group's values was 0.63 eV off, against 1.03 eV for predicting no change, but among the metal oxides alone it was hardly better than predicting no change. Barriers for electrons failed the same check (1.6 eV off, no better than no change), and oxynitrides, the interface's own dipole and the other properties are unchecked.", "properties": {"barrier for holes": {"bar": "missed, with an error in a change of 0.63 eV, where 0.5 was allowed and predicting no change gives 1.03", "least_change_taken_as_resolved": "0.65 eV"}}, "failed": {"barrier for electrons": "an error in a change of 1.63 eV, against a bar of 0.50 and 1.60 for predicting no change"}}, "known_limit": "Against 12 measured cases on GaN and SiC, ten of this method's conduction edges were within about 0.8 eV, as often high as low. MgO's was about 3 eV too low, and that of an oxide of Al and Ti 1.5 eV too high. So a change in the barrier for electrons between insulators was no better than predicting none.", "caveats": ["By our own rule, a cell is partly crystallised if its cations' strongest Bragg peak is over half a perfect crystal's. Glassy ones have 0.15 to 0.4 of it, and some lie between.", "The hybrid's gaps of these glasses can miss those of real films by about 2 eV either way. Silica's is 9.9 eV against a measured 8.9 (Afanas'ev and Stesmans, 2000), and MgO's barriers on GaN are 2.3 eV for holes and 0.1 for electrons, against a measured 1.2 and 2.8 (Supardan and colleagues, 2019)."], "against_photoemission": "This very pair wasn't compared. In the check's SiO₂ on 4H-SiC, the insulator's conduction edge over the channel's valence edge is 0.13 eV above one group's measured value, and the barrier for holes is 0.88 eV above one group's measured value. This design may miss by another amount.", "quench_ps": 13.8, "partly_crystallised": false, "strongest_bragg_peak_of_the_cations": 0.224, "barriers_ev": {"electrons": 3.154, "holes": 2.416}, "r2scan_gap_at_one_k_point_ev": 2.377, "largest_force_left_ev_angstrom": 0.03, "structure_from_learned_potential": {"lattice_angstrom": [[9.228, 5.328, 0.0], [-9.228, 5.328, 0.0], [0.0, 0.0, 46.545]], "sites_fractional": [["Si", 0.9928, 0.4993, 0.5885], ["Si", 0.1761, 0.8315, 0.5921], ["Si", 0.006, 0.0051, 0.5896], ["Si", 0.1664, 0.3353, 0.5856], ["Si", 0.3319, 0.6633, 0.5877], ["Si", 0.3312, 0.167, 0.5861], ["Si", 0.5005, 0.5008, 0.5866], ["Si", 0.6662, 0.83, 0.5889], ["Si", 0.5003, 0.0028, 0.5889], ["Si", 0.6603, 0.3278, 0.59], ["Si", 0.8299, 0.6659, 0.5878], ["Si", 0.8355, 0.1677, 0.5891], ["C", 0.1646, 0.6649, 0.5758], ["C", 0.3328, 0.9986, 0.5756], ["C", 0.1656, 0.1672, 0.573], ["C", 0.3343, 0.5007, 0.574], ["C", 0.5002, 0.8347, 0.5764], ["C", 0.4997, 0.3326, 0.5748], ["C", 0.6665, 0.6678, 0.5733], ["C", 0.8347, 0.9992, 0.5767], ["C", 0.6677, 0.1665, 0.5757], ["C", 0.8261, 0.4966, 0.5754], ["C", 0.0057, 0.834, 0.5784], ["C", 0.9983, 0.3352, 0.575], ["Si", 0.1659, 0.6667, 0.5349], ["Si", 0.3325, 0.9988, 0.5347], ["Si", 0.1661, 0.1663, 0.5336], ["Si", 0.3337, 0.5004, 0.5339], ["Si", 0.5003, 0.8339, 0.535], ["Si", 0.5006, 0.3334, 0.5343], ["Si", 0.6667, 0.6671, 0.5338], ["Si", 0.8337, 0.9997, 0.5352], ["Si", 0.6669, 0.1668, 0.5348], ["Si", 0.8312, 0.4988, 0.5347], ["Si", 0.0019, 0.8338, 0.5357], ["Si", 0.9992, 0.3336, 0.5344], ["C", 0.1667, 0.5, 0.5213], ["C", 0.3333, 0.8333, 0.5213], ["C", 0.1667, 1.0, 0.5213], ["C", 0.3333, 0.3333, 0.5213], ["C", 0.5, 0.6667, 0.5213], ["C", 0.5, 0.1667, 0.5213], ["C", 0.6667, 0.5, 0.5213], ["C", 0.8333, 0.8333, 0.5213], ["C", 0.6667, 1.0, 0.5213], ["C", 0.8333, 0.3333, 0.5213], ["C", 0.0, 0.6667, 0.5213], ["C", 0.0, 0.1667, 0.5213], ["Si", 0.1667, 0.5, 0.4806], ["Si", 0.3333, 0.8333, 0.4806], ["Si", 0.1667, 1.0, 0.4806], ["Si", 0.3333, 0.3333, 0.4806], ["Si", 0.5, 0.6667, 0.4806], ["Si", 0.5, 0.1667, 0.4806], ["Si", 0.6667, 0.5, 0.4806], ["Si", 0.8333, 0.8333, 0.4806], ["Si", 0.6667, 1.0, 0.4806], ["Si", 0.8333, 0.3333, 0.4806], ["Si", 0.0, 0.6667, 0.4806], ["Si", 0.0, 0.1667, 0.4806], ["C", 0.1667, 0.6667, 0.467], ["C", 0.3333, 0.0, 0.467], ["C", 0.1667, 0.1667, 0.467], ["C", 0.3333, 0.5, 0.467], ["C", 0.5, 0.8333, 0.467], ["C", 0.5, 0.3333, 0.467], ["C", 0.6667, 0.6667, 0.467], ["C", 0.8333, 0.0, 0.467], ["C", 0.6667, 0.1667, 0.467], ["C", 0.8333, 0.5, 0.467], ["C", 0.0, 0.8333, 0.467], ["C", 0.0, 0.3333, 0.467], ["Si", 0.1667, 0.6667, 0.4265], ["Si", 0.3333, 0.0, 0.4265], ["Si", 0.1667, 0.1667, 0.4265], ["Si", 0.3333, 0.5, 0.4265], ["Si", 0.5, 0.8333, 0.4265], ["Si", 0.5, 0.3333, 0.4265], ["Si", 0.6667, 0.6667, 0.4265], ["Si", 0.8333, 0.0, 0.4265], ["Si", 0.6667, 0.1667, 0.4265], ["Si", 0.8333, 0.5, 0.4265], ["Si", 0.0, 0.8333, 0.4265], ["Si", 0.0, 0.3333, 0.4265], ["C", 1.0, 0.5, 0.4131], ["C", 0.1667, 0.8333, 0.4131], ["C", 0.0, 0.0, 0.4131], ["C", 0.1667, 0.3333, 0.4131], ["C", 0.3333, 0.6667, 0.4131], ["C", 0.3333, 0.1667, 0.4131], ["C", 0.5, 0.5, 0.4131], ["C", 0.6667, 0.8333, 0.4131], ["C", 0.5, 1.0, 0.4131], ["C", 0.6667, 0.3333, 0.4131], ["C", 0.8333, 0.6667, 0.4131], ["C", 0.8333, 0.1667, 0.4131], ["Si", 1.0, 0.5, 0.3724], ["Si", 0.1667, 0.8333, 0.3724], ["Si", 0.0, 0.0, 0.3724], ["Si", 0.1667, 0.3333, 0.3724], ["Si", 0.3333, 0.6667, 0.3724], ["Si", 0.3333, 0.1667, 0.3724], ["Si", 0.5, 0.5, 0.3724], ["Si", 0.6667, 0.8333, 0.3724], ["Si", 0.5, 1.0, 0.3724], ["Si", 0.6667, 0.3333, 0.3724], ["Si", 0.8333, 0.6667, 0.3724], ["Si", 0.8333, 0.1667, 0.3724], ["C", 0.1667, 0.6667, 0.3588], ["C", 0.3333, 0.0, 0.3588], ["C", 0.1667, 0.1667, 0.3588], ["C", 0.3333, 0.5, 0.3588], ["C", 0.5, 0.8333, 0.3588], ["C", 0.5, 0.3333, 0.3588], ["C", 0.6667, 0.6667, 0.3588], ["C", 0.8333, 0.0, 0.3588], ["C", 0.6667, 0.1667, 0.3588], ["C", 0.8333, 0.5, 0.3588], ["C", 0.0, 0.8333, 0.3588], ["C", 0.0, 0.3333, 0.3588], ["H", 0.1667, 0.6667, 0.3358], ["H", 0.3333, 0.0, 0.3358], ["H", 0.1667, 0.1667, 0.3358], ["H", 0.3333, 0.5, 0.3358], ["H", 0.5, 0.8333, 0.3358], ["H", 0.5, 0.3333, 0.3358], ["H", 0.6667, 0.6667, 0.3358], ["H", 0.8333, 0.0, 0.3358], ["H", 0.6667, 0.1667, 0.3358], ["H", 0.8333, 0.5, 0.3358], ["H", 0.0, 0.8333, 0.3358], ["H", 0.0, 0.3333, 0.3358], ["Si", 0.0022, 0.5077, 0.0014], ["Si", 0.1673, 0.8378, 0.0016], ["Si", 0.0022, 0.005, 0.9985], ["Si", 0.1725, 0.3393, 0.9988], ["Si", 0.3354, 0.6679, 0.0012], ["Si", 0.3365, 0.1741, 0.0017], ["Si", 0.5065, 0.5061, 0.9982], ["Si", 0.6677, 0.8469, 0.9989], ["Si", 0.4995, 0.0037, 0.0041], ["Si", 0.6725, 0.3353, 0.9967], ["Si", 0.8308, 0.6738, 0.9991], ["Si", 0.84, 0.1729, 1.0], ["C", 0.171, 0.6732, 0.0141], ["C", 0.3336, 0.0049, 0.0148], ["C", 0.1684, 0.1709, 0.0133], ["C", 0.3376, 0.5026, 0.0133], ["C", 0.5001, 0.8371, 0.0142], ["C", 0.5068, 0.3382, 0.0122], ["C", 0.666, 0.676, 0.0125], ["C", 0.8366, 0.0043, 0.0134], ["C", 0.6694, 0.1704, 0.0129], ["C", 0.831, 0.5033, 0.0126], ["C", 0.0012, 0.8373, 0.0131], ["C", 0.0057, 0.3404, 0.0134], ["Si", 0.1673, 0.6676, 0.0546], ["Si", 0.333, 0.0007, 0.0552], ["Si", 0.1665, 0.1675, 0.0539], ["Si", 0.334, 0.4999, 0.0538], ["Si", 0.5004, 0.8335, 0.0547], ["Si", 0.502, 0.3348, 0.0535], ["Si", 0.6663, 0.6686, 0.0534], ["Si", 0.834, 0.0002, 0.0538], ["Si", 0.6676, 0.1682, 0.0541], ["Si", 0.8317, 0.4999, 0.0536], ["Si", 0.9997, 0.8339, 0.0539], ["Si", 0.0014, 0.3343, 0.0539], ["C", 0.1667, 0.5, 0.0675], ["C", 0.3333, 0.8333, 0.0675], ["C", 0.1667, 1.0, 0.0675], ["C", 0.3333, 0.3333, 0.0675], ["C", 0.5, 0.6667, 0.0675], ["C", 0.5, 0.1667, 0.0675], ["C", 0.6667, 0.5, 0.0675], ["C", 0.8333, 0.8333, 0.0675], ["C", 0.6667, 1.0, 0.0675], ["C", 0.8333, 0.3333, 0.0675], ["C", 0.0, 0.6667, 0.0675], ["C", 0.0, 0.1667, 0.0675], ["Si", 0.1667, 0.5, 0.1082], ["Si", 0.3333, 0.8333, 0.1082], ["Si", 0.1667, 1.0, 0.1082], ["Si", 0.3333, 0.3333, 0.1082], ["Si", 0.5, 0.6667, 0.1082], ["Si", 0.5, 0.1667, 0.1082], ["Si", 0.6667, 0.5, 0.1082], ["Si", 0.8333, 0.8333, 0.1082], ["Si", 0.6667, 1.0, 0.1082], ["Si", 0.8333, 0.3333, 0.1082], ["Si", 0.0, 0.6667, 0.1082], ["Si", 0.0, 0.1667, 0.1082], ["C", 0.1667, 0.6667, 0.1217], ["C", 0.3333, 0.0, 0.1217], ["C", 0.1667, 0.1667, 0.1217], ["C", 0.3333, 0.5, 0.1217], ["C", 0.5, 0.8333, 0.1217], ["C", 0.5, 0.3333, 0.1217], ["C", 0.6667, 0.6667, 0.1217], ["C", 0.8333, 0.0, 0.1217], ["C", 0.6667, 0.1667, 0.1217], ["C", 0.8333, 0.5, 0.1217], ["C", 0.0, 0.8333, 0.1217], ["C", 0.0, 0.3333, 0.1217], ["Si", 0.1667, 0.6667, 0.1623], ["Si", 0.3333, 0.0, 0.1623], ["Si", 0.1667, 0.1667, 0.1623], ["Si", 0.3333, 0.5, 0.1623], ["Si", 0.5, 0.8333, 0.1623], ["Si", 0.5, 0.3333, 0.1623], ["Si", 0.6667, 0.6667, 0.1623], ["Si", 0.8333, 0.0, 0.1623], ["Si", 0.6667, 0.1667, 0.1623], ["Si", 0.8333, 0.5, 0.1623], ["Si", 0.0, 0.8333, 0.1623], ["Si", 0.0, 0.3333, 0.1623], ["C", 1.0, 0.5, 0.1757], ["C", 0.1667, 0.8333, 0.1757], ["C", 0.0, 0.0, 0.1757], ["C", 0.1667, 0.3333, 0.1757], ["C", 0.3333, 0.6667, 0.1757], ["C", 0.3333, 0.1667, 0.1757], ["C", 0.5, 0.5, 0.1757], ["C", 0.6667, 0.8333, 0.1757], ["C", 0.5, 1.0, 0.1757], ["C", 0.6667, 0.3333, 0.1757], ["C", 0.8333, 0.6667, 0.1757], ["C", 0.8333, 0.1667, 0.1757], ["Si", 1.0, 0.5, 0.2164], ["Si", 0.1667, 0.8333, 0.2164], ["Si", 0.0, 0.0, 0.2164], ["Si", 0.1667, 0.3333, 0.2164], ["Si", 0.3333, 0.6667, 0.2164], ["Si", 0.3333, 0.1667, 0.2164], ["Si", 0.5, 0.5, 0.2164], ["Si", 0.6667, 0.8333, 0.2164], ["Si", 0.5, 1.0, 0.2164], ["Si", 0.6667, 0.3333, 0.2164], ["Si", 0.8333, 0.6667, 0.2164], ["Si", 0.8333, 0.1667, 0.2164], ["C", 0.1667, 0.6667, 0.2299], ["C", 0.3333, 0.0, 0.2299], ["C", 0.1667, 0.1667, 0.2299], ["C", 0.3333, 0.5, 0.2299], ["C", 0.5, 0.8333, 0.2299], ["C", 0.5, 0.3333, 0.2299], ["C", 0.6667, 0.6667, 0.2299], ["C", 0.8333, 0.0, 0.2299], ["C", 0.6667, 0.1667, 0.2299], ["C", 0.8333, 0.5, 0.2299], ["C", 0.0, 0.8333, 0.2299], ["C", 0.0, 0.3333, 0.2299], ["H", 0.1667, 0.6667, 0.2529], ["H", 0.3333, 0.0, 0.2529], ["H", 0.1667, 0.1667, 0.2529], ["H", 0.3333, 0.5, 0.2529], ["H", 0.5, 0.8333, 0.2529], ["H", 0.5, 0.3333, 0.2529], ["H", 0.6667, 0.6667, 0.2529], ["H", 0.8333, 0.0, 0.2529], ["H", 0.6667, 0.1667, 0.2529], ["H", 0.8333, 0.5, 0.2529], ["H", 0.0, 0.8333, 0.2529], ["H", 0.0, 0.3333, 0.2529], ["Si", 0.9937, 0.0853, 0.7001], ["Si", 0.2363, 0.9568, 0.8927], ["O", 0.7429, 0.9412, 0.7721], ["O", 0.0431, 0.6211, 0.8427], ["Mg", 0.7253, 0.6056, 0.9278], ["Si", 0.6462, 0.9699, 0.7944], ["O", 0.8997, 0.6689, 0.8057], ["O", 0.4756, 0.9965, 0.9665], ["O", 0.6625, 0.8025, 0.6241], ["O", 0.3261, 0.656, 0.6226], ["Si", 0.463, 0.553, 0.8857], ["O", 0.1601, 0.8304, 0.7112], ["O", 0.8254, 0.6921, 0.9652], ["O", 0.5303, 0.1521, 0.7265], ["O", 0.6468, 0.4, 0.6966], ["O", 0.2092, 0.801, 0.8845], ["O", 0.4937, 0.0168, 0.6243], ["O", 0.7468, 0.0885, 0.8187], ["O", 0.183, 0.3356, 0.9637], ["Si", 0.2707, 0.3336, 0.6959], ["O", 0.6542, 0.6247, 0.669], ["O", 0.9711, 0.8099, 0.8569], ["O", 0.8426, 0.1738, 0.6239], ["O", 0.0649, 0.9911, 0.6888], ["Si", 0.6904, 0.3902, 0.8688], ["O", 0.1321, 0.6168, 0.6651], ["O", 0.8984, 0.0973, 0.674], ["Si", 0.8386, 0.1895, 0.6586], ["Si", 0.1926, 0.6889, 0.8598], ["Si", 0.435, 0.153, 0.8467], ["Si", 0.0268, 0.7749, 0.783], ["O", 0.3348, 0.7777, 0.84], ["O", 0.6847, 0.3426, 0.9027], ["Si", 0.433, 0.7041, 0.8334], ["O", 0.9125, 0.3738, 0.925], ["Mg", 0.356, 0.3982, 0.9386], ["O", 0.5129, 0.6875, 0.8628], ["Si", 0.3827, 0.6695, 0.7017], ["O", 0.6833, 0.3248, 0.9605], ["O", 0.9308, 0.6337, 0.922], ["O", 0.8044, 0.6615, 0.6224], ["O", 0.2948, 0.0667, 0.8668], ["O", 0.8208, 0.8056, 0.908], ["Si", 0.973, 0.1748, 0.875], ["Si", 0.7428, 0.5736, 0.6903], ["O", 0.5257, 0.3168, 0.858], ["O", 0.5668, 0.5116, 0.9018], ["O", 0.3755, 0.1573, 0.8157], ["O", 0.3778, 0.567, 0.9156], ["Mg", 0.9537, 0.027, 0.7698], ["O", 0.1867, 0.8667, 0.9652], ["O", 0.0916, 0.6967, 0.7615], ["O", 0.0407, 0.0418, 0.6245], ["O", 0.1362, 0.1339, 0.7879], ["O", 0.3182, 0.1723, 0.6211], ["Si", 0.2723, 0.7254, 0.6472], ["Mg", 0.7098, 0.8161, 0.7362], ["O", 0.6721, 0.1367, 0.6665], ["Si", 0.3347, 0.6736, 0.932], ["O", 0.5438, 0.8099, 0.8094], ["O", 0.5669, 0.0514, 0.7788], ["O", 0.3432, 0.1592, 0.9657], ["Si", 0.9663, 0.5113, 0.6576], ["Si", 0.2113, 0.7563, 0.7355], ["O", 0.2128, 0.8248, 0.6281], ["O", 0.2411, 0.6352, 0.7213], ["O", 0.0682, 0.2867, 0.8485], ["Si", 0.9161, 0.66, 0.8403], ["O", 0.9603, 0.847, 0.7624], ["Si", 0.187, 0.1947, 0.634], ["O", 0.9261, 0.3544, 0.6694], ["Si", 0.2441, 0.0757, 0.7929], ["Mg", 0.9743, 0.8376, 0.94], ["O", 0.6349, 0.2987, 0.6256], ["Si", 0.658, 0.654, 0.6356], ["Si", 0.4546, 0.0462, 0.7549], ["O", 0.7717, 0.5569, 0.8587], ["O", 0.4606, 0.8365, 0.9229], ["Si", 0.5831, 0.9577, 0.9435], ["O", 0.8772, 0.5795, 0.672], ["O", 0.3715, 0.8789, 0.7456], ["O", 0.5155, 0.5008, 0.9638], ["O", 0.8976, 0.9938, 0.7267], ["O", 0.7711, 0.3289, 0.8476], ["O", 0.3375, 0.5034, 0.6904], ["O", 0.3332, 0.4082, 0.8706], ["Si", 0.7383, 0.2828, 0.9299], ["O", 0.5148, 0.5158, 0.6215], ["O", 0.7896, 0.6813, 0.7167], ["Si", 0.7165, 0.1568, 0.8472], ["O", 0.1707, 0.326, 0.6204], ["O", 0.5393, 0.0808, 0.8499], ["O", 0.0056, 0.0105, 0.9635], ["O", 0.3769, 0.2842, 0.7115], ["O", 0.3446, 0.6684, 0.9664], ["O", 0.9667, 0.5005, 0.6227], ["Si", 0.2196, 0.4342, 0.852], ["Si", 0.5047, 0.2503, 0.7038], ["O", 0.9467, 0.0178, 0.8659], ["O", 0.0515, 0.2218, 0.9051], ["O", 0.0124, 0.5364, 0.9678], ["O", 0.239, 0.2457, 0.6657], ["O", 0.0888, 0.9467, 0.9047], ["O", 0.3383, 0.0933, 0.7636], ["O", 0.113, 0.2495, 0.7111], ["O", 0.6634, 0.1065, 0.9259], ["O", 0.1941, 0.5473, 0.8715], ["O", 0.3153, 0.5343, 0.8243], ["Mg", 0.0024, 0.1848, 0.944], ["O", 0.8057, 0.1435, 0.8738], ["Si", 0.0043, 0.5461, 0.9333], ["Si", 0.332, 0.0117, 0.9536], ["Si", 0.9386, 0.886, 0.8835], ["O", 0.5332, 0.7455, 0.717], ["O", 0.845, 0.176, 0.966], ["O", 0.6516, 0.8834, 0.9639], ["Si", 0.5589, 0.1535, 0.6466], ["Mg", 0.2318, 0.9771, 0.6818], ["O", 0.3897, 0.7769, 0.6732], ["Mg", 0.9856, 0.8415, 0.7211], ["O", 0.1723, 0.6237, 0.924], ["O", 0.3485, 0.0215, 0.9198], ["O", 0.4446, 0.1469, 0.6724], ["O", 0.1619, 0.9013, 0.801]]}, "structure_after_r2scan": {"lattice_angstrom": [[9.228, 5.328, 0.0], [-9.228, 5.328, 0.0], [0.0, 0.0, 46.545]], "sites_fractional": [["Si", 0.9918, 0.4965, 0.5887], ["Si", 0.1751, 0.829, 0.5922], ["Si", 0.0042, 0.002, 0.5895], ["Si", 0.166, 0.333, 0.5862], ["Si", 0.3302, 0.6605, 0.5879], ["Si", 0.3306, 0.165, 0.5863], ["Si", 0.4996, 0.4984, 0.5868], ["Si", 0.6651, 0.8274, 0.5893], ["Si", 0.4995, 0.0003, 0.5891], ["Si", 0.6589, 0.3251, 0.5902], ["Si", 0.8294, 0.6637, 0.5881], ["Si", 0.8341, 0.1648, 0.5894], ["C", 0.1634, 0.6624, 0.5758], ["C", 0.3324, 0.997, 0.5757], ["C", 0.1648, 0.1651, 0.5731], ["C", 0.3333, 0.4984, 0.5741], ["C", 0.4989, 0.8321, 0.5766], ["C", 0.4987, 0.3306, 0.5748], ["C", 0.666, 0.6658, 0.5734], ["C", 0.8333, 0.9968, 0.5767], ["C", 0.667, 0.1644, 0.5758], ["C", 0.8257, 0.4948, 0.5756], ["C", 0.0046, 0.8317, 0.5783], ["C", 0.9978, 0.3327, 0.5754], ["Si", 0.1657, 0.6663, 0.535], ["Si", 0.3325, 0.9986, 0.5349], ["Si", 0.166, 0.1661, 0.5337], ["Si", 0.3335, 0.4999, 0.5341], ["Si", 0.5002, 0.8334, 0.5352], ["Si", 0.5005, 0.3332, 0.5344], ["Si", 0.6666, 0.6667, 0.534], ["Si", 0.8333, 0.9992, 0.5353], ["Si", 0.6668, 0.1665, 0.535], ["Si", 0.8309, 0.4983, 0.5349], ["Si", 0.0018, 0.8333, 0.5358], ["Si", 0.9992, 0.3332, 0.5347], ["C", 0.1667, 0.5, 0.5213], ["C", 0.3333, 0.8333, 0.5213], ["C", 0.1667, 1.0, 0.5213], ["C", 0.3333, 0.3333, 0.5213], ["C", 0.5, 0.6667, 0.5213], ["C", 0.5, 0.1667, 0.5213], ["C", 0.6667, 0.5, 0.5213], ["C", 0.8333, 0.8333, 0.5213], ["C", 0.6667, 1.0, 0.5213], ["C", 0.8333, 0.3333, 0.5213], ["C", 0.0, 0.6667, 0.5213], ["C", 0.0, 0.1667, 0.5213], ["Si", 0.1667, 0.5, 0.4806], ["Si", 0.3333, 0.8333, 0.4806], ["Si", 0.1667, 1.0, 0.4806], ["Si", 0.3333, 0.3333, 0.4806], ["Si", 0.5, 0.6667, 0.4806], ["Si", 0.5, 0.1667, 0.4806], ["Si", 0.6667, 0.5, 0.4806], ["Si", 0.8333, 0.8333, 0.4806], ["Si", 0.6667, 1.0, 0.4806], ["Si", 0.8333, 0.3333, 0.4806], ["Si", 0.0, 0.6667, 0.4806], ["Si", 0.0, 0.1667, 0.4806], ["C", 0.1667, 0.6667, 0.467], ["C", 0.3333, 0.0, 0.467], ["C", 0.1667, 0.1667, 0.467], ["C", 0.3333, 0.5, 0.467], ["C", 0.5, 0.8333, 0.467], ["C", 0.5, 0.3333, 0.467], ["C", 0.6667, 0.6667, 0.467], ["C", 0.8333, 0.0, 0.467], ["C", 0.6667, 0.1667, 0.467], ["C", 0.8333, 0.5, 0.467], ["C", 0.0, 0.8333, 0.467], ["C", 0.0, 0.3333, 0.467], ["Si", 0.1667, 0.6667, 0.4265], ["Si", 0.3333, 0.0, 0.4265], ["Si", 0.1667, 0.1667, 0.4265], ["Si", 0.3333, 0.5, 0.4265], ["Si", 0.5, 0.8333, 0.4265], ["Si", 0.5, 0.3333, 0.4265], ["Si", 0.6667, 0.6667, 0.4265], ["Si", 0.8333, 0.0, 0.4265], ["Si", 0.6667, 0.1667, 0.4265], ["Si", 0.8333, 0.5, 0.4265], ["Si", 0.0, 0.8333, 0.4265], ["Si", 0.0, 0.3333, 0.4265], ["C", 1.0, 0.5, 0.4131], ["C", 0.1667, 0.8333, 0.4131], ["C", 0.0, 0.0, 0.4131], ["C", 0.1667, 0.3333, 0.4131], ["C", 0.3333, 0.6667, 0.4131], ["C", 0.3333, 0.1667, 0.4131], ["C", 0.5, 0.5, 0.4131], ["C", 0.6667, 0.8333, 0.4131], ["C", 0.5, 1.0, 0.4131], ["C", 0.6667, 0.3333, 0.4131], ["C", 0.8333, 0.6667, 0.4131], ["C", 0.8333, 0.1667, 0.4131], ["Si", 1.0, 0.5, 0.3724], ["Si", 0.1667, 0.8333, 0.3724], ["Si", 0.0, 0.0, 0.3724], ["Si", 0.1667, 0.3333, 0.3724], ["Si", 0.3333, 0.6667, 0.3724], ["Si", 0.3333, 0.1667, 0.3724], ["Si", 0.5, 0.5, 0.3724], ["Si", 0.6667, 0.8333, 0.3724], ["Si", 0.5, 1.0, 0.3724], ["Si", 0.6667, 0.3333, 0.3724], ["Si", 0.8333, 0.6667, 0.3724], ["Si", 0.8333, 0.1667, 0.3724], ["C", 0.1667, 0.6667, 0.3588], ["C", 0.3333, 0.0, 0.3588], ["C", 0.1667, 0.1667, 0.3588], ["C", 0.3333, 0.5, 0.3588], ["C", 0.5, 0.8333, 0.3588], ["C", 0.5, 0.3333, 0.3588], ["C", 0.6667, 0.6667, 0.3588], ["C", 0.8333, 0.0, 0.3588], ["C", 0.6667, 0.1667, 0.3588], ["C", 0.8333, 0.5, 0.3588], ["C", 0.0, 0.8333, 0.3588], ["C", 0.0, 0.3333, 0.3588], ["H", 0.1667, 0.6667, 0.3358], ["H", 0.3333, 0.0, 0.3358], ["H", 0.1667, 0.1667, 0.3358], ["H", 0.3333, 0.5, 0.3358], ["H", 0.5, 0.8333, 0.3358], ["H", 0.5, 0.3333, 0.3358], ["H", 0.6667, 0.6667, 0.3358], ["H", 0.8333, 0.0, 0.3358], ["H", 0.6667, 0.1667, 0.3358], ["H", 0.8333, 0.5, 0.3358], ["H", 0.0, 0.8333, 0.3358], ["H", 0.0, 0.3333, 0.3358], ["Si", 0.0011, 0.5049, 0.0014], ["Si", 0.1656, 0.8347, 0.0018], ["Si", 0.0007, 0.0011, 0.9988], ["Si", 0.1725, 0.3363, 0.9987], ["Si", 0.334, 0.6648, 0.0012], ["Si", 0.3355, 0.1707, 0.0014], ["Si", 0.5064, 0.5046, 0.9986], ["Si", 0.6666, 0.8436, 0.9993], ["Si", 0.4981, 0.0004, 0.0038], ["Si", 0.6717, 0.3328, 0.9967], ["Si", 0.8298, 0.6705, 0.9996], ["Si", 0.8395, 0.1707, 0.9999], ["C", 0.1699, 0.6704, 0.014], ["C", 0.3329, 0.0024, 0.0147], ["C", 0.1679, 0.1679, 0.0132], ["C", 0.337, 0.5005, 0.0133], ["C", 0.4984, 0.8344, 0.0143], ["C", 0.5055, 0.3354, 0.0121], ["C", 0.6657, 0.6739, 0.0131], ["C", 0.8356, 0.0022, 0.0135], ["C", 0.668, 0.1675, 0.0127], ["C", 0.8305, 0.5007, 0.0128], ["C", 0.0, 0.8344, 0.0135], ["C", 0.0054, 0.3386, 0.0133], ["Si", 0.1672, 0.6672, 0.0544], ["Si", 0.3328, 0.0003, 0.055], ["Si", 0.1665, 0.1669, 0.0538], ["Si", 0.3338, 0.4995, 0.0538], ["Si", 0.5, 0.833, 0.0546], ["Si", 0.5017, 0.3341, 0.0534], ["Si", 0.6661, 0.6684, 0.0536], ["Si", 0.8338, 0.9998, 0.0538], ["Si", 0.6673, 0.1676, 0.0539], ["Si", 0.8315, 0.4993, 0.0535], ["Si", 0.9995, 0.8334, 0.0539], ["Si", 0.0015, 0.3341, 0.0537], ["C", 0.1667, 0.5, 0.0675], ["C", 0.3333, 0.8333, 0.0675], ["C", 0.1667, 1.0, 0.0675], ["C", 0.3333, 0.3333, 0.0675], ["C", 0.5, 0.6667, 0.0675], ["C", 0.5, 0.1667, 0.0675], ["C", 0.6667, 0.5, 0.0675], ["C", 0.8333, 0.8333, 0.0675], ["C", 0.6667, 1.0, 0.0675], ["C", 0.8333, 0.3333, 0.0675], ["C", 0.0, 0.6667, 0.0675], ["C", 0.0, 0.1667, 0.0675], ["Si", 0.1667, 0.5, 0.1082], ["Si", 0.3333, 0.8333, 0.1082], ["Si", 0.1667, 1.0, 0.1082], ["Si", 0.3333, 0.3333, 0.1082], ["Si", 0.5, 0.6667, 0.1082], ["Si", 0.5, 0.1667, 0.1082], ["Si", 0.6667, 0.5, 0.1082], ["Si", 0.8333, 0.8333, 0.1082], ["Si", 0.6667, 1.0, 0.1082], ["Si", 0.8333, 0.3333, 0.1082], ["Si", 0.0, 0.6667, 0.1082], ["Si", 0.0, 0.1667, 0.1082], ["C", 0.1667, 0.6667, 0.1217], ["C", 0.3333, 0.0, 0.1217], ["C", 0.1667, 0.1667, 0.1217], ["C", 0.3333, 0.5, 0.1217], ["C", 0.5, 0.8333, 0.1217], ["C", 0.5, 0.3333, 0.1217], ["C", 0.6667, 0.6667, 0.1217], ["C", 0.8333, 0.0, 0.1217], ["C", 0.6667, 0.1667, 0.1217], ["C", 0.8333, 0.5, 0.1217], ["C", 0.0, 0.8333, 0.1217], ["C", 0.0, 0.3333, 0.1217], ["Si", 0.1667, 0.6667, 0.1623], ["Si", 0.3333, 0.0, 0.1623], ["Si", 0.1667, 0.1667, 0.1623], ["Si", 0.3333, 0.5, 0.1623], ["Si", 0.5, 0.8333, 0.1623], ["Si", 0.5, 0.3333, 0.1623], ["Si", 0.6667, 0.6667, 0.1623], ["Si", 0.8333, 0.0, 0.1623], ["Si", 0.6667, 0.1667, 0.1623], ["Si", 0.8333, 0.5, 0.1623], ["Si", 0.0, 0.8333, 0.1623], ["Si", 0.0, 0.3333, 0.1623], ["C", 1.0, 0.5, 0.1757], ["C", 0.1667, 0.8333, 0.1757], ["C", 0.0, 0.0, 0.1757], ["C", 0.1667, 0.3333, 0.1757], ["C", 0.3333, 0.6667, 0.1757], ["C", 0.3333, 0.1667, 0.1757], ["C", 0.5, 0.5, 0.1757], ["C", 0.6667, 0.8333, 0.1757], ["C", 0.5, 1.0, 0.1757], ["C", 0.6667, 0.3333, 0.1757], ["C", 0.8333, 0.6667, 0.1757], ["C", 0.8333, 0.1667, 0.1757], ["Si", 1.0, 0.5, 0.2164], ["Si", 0.1667, 0.8333, 0.2164], ["Si", 0.0, 0.0, 0.2164], ["Si", 0.1667, 0.3333, 0.2164], ["Si", 0.3333, 0.6667, 0.2164], ["Si", 0.3333, 0.1667, 0.2164], ["Si", 0.5, 0.5, 0.2164], ["Si", 0.6667, 0.8333, 0.2164], ["Si", 0.5, 1.0, 0.2164], ["Si", 0.6667, 0.3333, 0.2164], ["Si", 0.8333, 0.6667, 0.2164], ["Si", 0.8333, 0.1667, 0.2164], ["C", 0.1667, 0.6667, 0.2299], ["C", 0.3333, 0.0, 0.2299], ["C", 0.1667, 0.1667, 0.2299], ["C", 0.3333, 0.5, 0.2299], ["C", 0.5, 0.8333, 0.2299], ["C", 0.5, 0.3333, 0.2299], ["C", 0.6667, 0.6667, 0.2299], ["C", 0.8333, 0.0, 0.2299], ["C", 0.6667, 0.1667, 0.2299], ["C", 0.8333, 0.5, 0.2299], ["C", 0.0, 0.8333, 0.2299], ["C", 0.0, 0.3333, 0.2299], ["H", 0.1667, 0.6667, 0.2529], ["H", 0.3333, 0.0, 0.2529], ["H", 0.1667, 0.1667, 0.2529], ["H", 0.3333, 0.5, 0.2529], ["H", 0.5, 0.8333, 0.2529], ["H", 0.5, 0.3333, 0.2529], ["H", 0.6667, 0.6667, 0.2529], ["H", 0.8333, 0.0, 0.2529], ["H", 0.6667, 0.1667, 0.2529], ["H", 0.8333, 0.5, 0.2529], ["H", 0.0, 0.8333, 0.2529], ["H", 0.0, 0.3333, 0.2529], ["Si", 0.9797, 0.0661, 0.7001], ["Si", 0.2212, 0.9391, 0.8921], ["O", 0.7288, 0.9126, 0.7726], ["O", 0.0306, 0.6001, 0.843], ["Mg", 0.7113, 0.5902, 0.9294], ["Si", 0.627, 0.937, 0.7943], ["O", 0.8911, 0.6487, 0.8054], ["O", 0.4691, 0.9876, 0.966], ["O", 0.6609, 0.799, 0.6244], ["O", 0.3199, 0.6473, 0.6227], ["Si", 0.4449, 0.5258, 0.8864], ["O", 0.1485, 0.8146, 0.7109], ["O", 0.8215, 0.6856, 0.9658], ["O", 0.5233, 0.1378, 0.7267], ["O", 0.632, 0.3847, 0.6962], ["O", 0.1991, 0.7854, 0.8836], ["O", 0.4936, 0.0122, 0.6245], ["O", 0.7215, 0.0508, 0.8197], ["O", 0.1854, 0.3294, 0.9637], ["Si", 0.2581, 0.3139, 0.6967], ["O", 0.652, 0.619, 0.6692], ["O", 0.9548, 0.7864, 0.8571], ["O", 0.8383, 0.1663, 0.6242], ["O", 0.0492, 0.9713, 0.6884], ["Si", 0.6789, 0.3661, 0.868], ["O", 0.1261, 0.6151, 0.6652], ["O", 0.8854, 0.0828, 0.6745], ["Si", 0.8346, 0.1819, 0.6588], ["Si", 0.1798, 0.6669, 0.8601], ["Si", 0.4182, 0.1343, 0.8467], ["Si", 0.018, 0.756, 0.7829], ["O", 0.3234, 0.7494, 0.8406], ["O", 0.6793, 0.3261, 0.902], ["Si", 0.4163, 0.6712, 0.8331], ["O", 0.9101, 0.3673, 0.9247], ["Mg", 0.3641, 0.3904, 0.939], ["O", 0.4993, 0.6551, 0.8623], ["Si", 0.3715, 0.6499, 0.7017], ["O", 0.6816, 0.3205, 0.9604], ["O", 0.921, 0.6226, 0.9222], ["O", 0.8042, 0.6596, 0.6227], ["O", 0.2759, 0.05, 0.8663], ["O", 0.8044, 0.7856, 0.9084], ["Si", 0.9478, 0.1467, 0.8751], ["Si", 0.7324, 0.5578, 0.6902], ["O", 0.5121, 0.2967, 0.8586], ["O", 0.5422, 0.4814, 0.9048], ["O", 0.3634, 0.1417, 0.8153], ["O", 0.3661, 0.5537, 0.9157], ["Mg", 0.9406, 0.0056, 0.7698], ["O", 0.1817, 0.8619, 0.9655], ["O", 0.0856, 0.6802, 0.7614], ["O", 0.0376, 0.0361, 0.6244], ["O", 0.1246, 0.1134, 0.7872], ["O", 0.3167, 0.169, 0.6213], ["Si", 0.2684, 0.7175, 0.6473], ["Mg", 0.697, 0.7916, 0.7366], ["O", 0.6705, 0.1379, 0.6669], ["Si", 0.3293, 0.6644, 0.932], ["O", 0.5228, 0.7744, 0.8083], ["O", 0.5529, 0.0235, 0.7785], ["O", 0.343, 0.1538, 0.9653], ["Si", 0.9624, 0.5019, 0.6577], ["Si", 0.201, 0.7389, 0.7347], ["O", 0.2124, 0.8208, 0.6282], ["O", 0.2276, 0.6156, 0.7206], ["O", 0.0457, 0.2615, 0.8492], ["Si", 0.9037, 0.6388, 0.8401], ["O", 0.9504, 0.8274, 0.7623], ["Si", 0.1834, 0.1875, 0.6342], ["O", 0.9314, 0.347, 0.6692], ["Si", 0.233, 0.056, 0.7925], ["Mg", 0.9648, 0.8273, 0.9402], ["O", 0.6303, 0.2942, 0.6258], ["Si", 0.6572, 0.6508, 0.6359], ["Si", 0.4452, 0.0257, 0.7543], ["O", 0.7586, 0.5323, 0.8578], ["O", 0.4574, 0.8263, 0.9227], ["Si", 0.5783, 0.9478, 0.9434], ["O", 0.8658, 0.5609, 0.6723], ["O", 0.3632, 0.8608, 0.7436], ["O", 0.5192, 0.5022, 0.9643], ["O", 0.8837, 0.973, 0.7266], ["O", 0.7517, 0.2996, 0.8461], ["O", 0.3251, 0.483, 0.6907], ["O", 0.3103, 0.3802, 0.8727], ["Si", 0.7364, 0.2747, 0.93], ["O", 0.5145, 0.5127, 0.6217], ["O", 0.7785, 0.6603, 0.7175], ["Si", 0.6928, 0.1264, 0.847], ["O", 0.1713, 0.3218, 0.6211], ["O", 0.5169, 0.0563, 0.8503], ["O", 0.0031, 0.003, 0.9639], ["O", 0.3637, 0.2635, 0.7124], ["O", 0.3418, 0.6622, 0.9664], ["O", 0.9634, 0.4939, 0.6228], ["Si", 0.1982, 0.4068, 0.8534], ["Si", 0.4934, 0.2333, 0.704], ["O", 0.9223, 0.9907, 0.8653], ["O", 0.0253, 0.1919, 0.9051], ["O", 0.0078, 0.5309, 0.9677], ["O", 0.2271, 0.226, 0.6665], ["O", 0.073, 0.9272, 0.9041], ["O", 0.3277, 0.0699, 0.7635], ["O", 0.1003, 0.2287, 0.7117], ["O", 0.6598, 0.0983, 0.9267], ["O", 0.1756, 0.5232, 0.8726], ["O", 0.294, 0.5019, 0.8253], ["Mg", 0.0023, 0.1758, 0.9446], ["O", 0.7807, 0.1157, 0.8741], ["Si", 0.999, 0.539, 0.9333], ["Si", 0.3261, 0.0039, 0.953], ["Si", 0.9204, 0.8631, 0.8834], ["O", 0.5196, 0.7206, 0.7177], ["O", 0.8478, 0.1752, 0.966], ["O", 0.6492, 0.8788, 0.9643], ["Si", 0.5547, 0.1486, 0.6466], ["Mg", 0.2181, 0.9602, 0.681], ["O", 0.3843, 0.7611, 0.6735], ["Mg", 0.9736, 0.8236, 0.7211], ["O", 0.168, 0.6208, 0.9244], ["O", 0.3341, 0.006, 0.9192], ["O", 0.4357, 0.1325, 0.6724], ["O", 0.1511, 0.8823, 0.8013]]}, "definitions": "The barrier for holes is the channel's valence edge less the insulator's, and that for electrons is the insulator's conduction edge less the channel's. By our own rule, the glass's valence edge passes over one filled level for every 20 anions, which in oxides usually puts it 0.2 to 0.7 eV under the highest, and with nitrogen can put it further. Its conduction edge passes over up to as many empty levels that are spread over fewer than ten atoms.", "run_times": ["r²SCAN and HSE06 on the channel's crystal (8 atoms): 8 s on 16 vCPUs (Intel Xeon).", "melt, quench and vibrations of the glass with PET-MAD, 6 runs (112 atoms): 4,597 to 8,632 s each on 4 vCPUs (AMD EPYC).", "r²SCAN relaxation of the glass in the DFT code, 6 runs (112 atoms): 106 to 1,488 s each on 16 vCPUs (AMD EPYC, Intel Xeon).", "levels of the glass in the DFT code, once with HSE06 and twice with dielectric-dependent PBE0, 6 runs (112 atoms): 199 to 477 s each on 16 vCPUs (AMD EPYC, Intel Xeon).", "melt and quench of the insulator on the channel with PET-MAD, 10 runs (292 atoms): 1,307 to 2,851 s each on 16 vCPUs (AMD EPYC).", "r²SCAN relaxation of the stack in the DFT code, 10 runs (388 atoms): 196 to 830 s each on 16 vCPUs (AMD EPYC, Intel Xeon)."]}